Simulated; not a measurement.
{"formula": "BaYMn2O5", "space_group": "P4/mmm", "property": "magnetic ground state among collinear orders", "method": {"name": "r²SCAN+U (U = 1.7 eV on Mn)", "program": "dft", "known_error": "On oxides and halides with a U in our tests, it told rightly whether a magnet has a net moment or is an antiferromagnet in 158 of 184, missed measured ordered moments by 0.3 μB on average, and gave an order to 10 of 11 that really have none."}, "notes": ["The moments are spins alone, and a site's is that within a sphere whose radius is about 0.4 of its atom's shortest bond.", "A measured crystal that otherwise matches it is reported with a distortion to a lower symmetry, which the calculated one lacks."], "caution": "Some of these results are doubtful; see the notes after them.", "structure": {"cell": {"a": 3.933, "c": 7.602}, "sites": [["Ba", "1a", 0, 0, 0], ["Y", "1b", 0, 0, 0.5], ["Mn", "2h", 0.5, 0.5, 0.268], ["O", "1c", 0.5, 0.5, 0], ["O", "4i", 0, 0.5, 0.3154]], "relaxed_in": "r²SCAN+U (U = 1.7 eV on Mn)", "starting_structure": "a calculated one from the Materials Project"}, "values": {"magnetic_order": "antiferromagnetic", "kind_of_order_is_decided_in_this_method": false, "net_moment_μB_per_formula_unit": 0.0, "site_moments_μB": {"Mn": [3.68, -3.68]}, "list_of_orders": [{"order": "the ground state's order (spins opposed in all of the Mn–Mn pairs at 3.59 Å, none at 3.93 Å and all at 4.11 Å)", "energy_meV_per_magnetic_atom": -81}, {"order": "spins opposed in all of the Mn–Mn pairs at 3.59 Å, none at 3.93 Å and none at 4.11 Å", "energy_meV_per_magnetic_atom": -42}, {"order": "spins opposed in none of the Mn–Mn pairs at 3.59 Å, none at 3.93 Å and all at 4.11 Å", "energy_meV_per_magnetic_atom": -41}, {"order": "parallel spins", "energy_meV_per_magnetic_atom": 0}, {"order": "spins opposed in all of the Mn–Mn pairs at 3.59 Å, all at 3.93 Å and all at 4.11 Å", "energy_meV_per_magnetic_atom": 153}]}, "measured": ["The measured magnetic order is ferrimagnetic, down to 100 K, by neutron diffraction, for the crystal whose published structure has space group P4/nmm (Mcallister and Attfield, Journal of Materials Chemistry, 1998).", "A real order can be non-collinear, or repeat over a longer distance than any of the few arrangements that are calculated.", "Measured on BaYMn2O5 (P4/nmm): saturation moment per atom 0.1056 μB (powder, magnetization)."], "ground_state": {"method": "r²SCAN+U", "program": "dft", "energy_above_hull_meV_per_atom": 0}, "notes_on_the_results": {"notes": ["By their coarse meshes of k-points, the list's energies can be several meV off.", "Spins are opposed in all of the Mn–Mn pairs at 3.53 Å and in none at 3.93 Å. The spins form alternating (001) layers, 3.5 to 4.1 Å apart. The pairs that O bridges at over 140° are Mn–O–Mn at 3.93 Å (159°), all parallel; and Mn–O–Mn at 4.07 Å (180°), all opposed.", "This is the lowest state found from 12 collinear starts. The list's distances and energies, per Mn, are from rougher runs with fewer k-points, on the structure relaxed from parallel spins. With the two compared states relaxed and with the full k-points, this state lies 87 meV per Mn below parallel spins. The list leaves out further states, from +2.8 up.", "The Mn ions lie on a symmetry axis and, by a rough count from the net moment, may have their d level partly filled, and no run started from a Jahn–Teller distortion that alternates from ion to ion. So r²SCAN+U could have missed a gap that needs such a distortion, or an order of the orbitals or charges.", "The electrons with a U may settle in several states, and this is the lowest that a search found in this cell.", "The crystal comes out as a metal with its U, which suits insulators: a U favours moments, and an order of charges or orbitals that would open a gap can be missed."]}}